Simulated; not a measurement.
{"formula": "Ge2Te2Se", "space_group": "Cmc2_1", "property": "shifts of the vibrations at Γ with pressure", "method": {"name": "harmonic modes at Γ, from force constants by displacements in r²SCAN+rVV10, in cells with 2% less and more volume, with the shape and atoms relaxed", "program": "The DFT code, with our own scripts for the modes and their slopes", "known_error": "In our only test on a metal, Sb, the slope was nearly twice the measured one, while in 14 insulators without moments, half of 62 measured slopes, all under 10 cm⁻¹ per GPa, were met within 0.4."}, "notes": ["A Grüneisen parameter is −d ln ν/d ln V, and a slope is that times the frequency over the bulk modulus, both at zero pressure and 0 K.", "A line whose frequency is imaginary or zero is given no shift.", "Under 50 cm⁻¹ neither a Grüneisen parameter nor a slope counts as a value, since a small error in the forces can change them much.", "In our tests, two codes' Grüneisen parameters differed by up to 0.15 for lines above 170 cm⁻¹, and mostly by up to 0.4 for those from 90 to 150, and none under 90 was compared. For a line near 90 cm⁻¹ that pressure softens fast, they were −5.9 and −4.4.", "A negative frequency is an imaginary one.", "The k-points can move a metal's low modes far: in our tests a denser mesh raised one by half in one metal, and made a large imaginary one real in another.", "Wavevectors q are in the reciprocal axes of the conventional cell. After ≡ comes the shortest equivalent one.", "The values leave out spin–orbit coupling."], "caution": "Some of these results are doubtful; see the notes after them.", "structure": {"cell": {"a": 3.92, "b": 23.054, "c": 5.788}, "sites": [["Ge", "4a", 0, 0.1079, 0], ["Ge", "4a", 0, 0.3074, 0.0554], ["Te", "4a", 0, 0.2969, 0.5755], ["Te", "4a", 0, 0.4825, 0.4944], ["Se", "4a", 0, 0.1164, 0.568]], "relaxed_in": "r²SCAN+rVV10", "starting_structure": "a calculated one from the Alexandria database"}, "values": {"highest_mode_slope_cm-1_per_GPa": null, "highest_mode_gruneisen_parameter": null, "least_gruneisen_parameter_of_modes_from_50_cm-1": null, "modes": [{"frequency_cm-1": -34, "symmetry": "B2", "allowed_in": "Raman and infrared", "gruneisen_parameter": null, "slope_cm-1_per_GPa": null, "kinetic_energy_and_motion": "Te 74%, Ge 17%"}, {"frequency_cm-1": 33, "symmetry": "A1", "allowed_in": "Raman and infrared", "gruneisen_parameter": null, "slope_cm-1_per_GPa": null, "kinetic_energy_and_motion": "Te 79%"}, {"frequency_cm-1": 38, "symmetry": "A2", "allowed_in": "Raman", "gruneisen_parameter": null, "slope_cm-1_per_GPa": null, "kinetic_energy_and_motion": "Te 71%, Ge 27%"}, {"frequency_cm-1": 45, "symmetry": "A2", "allowed_in": "Raman", "gruneisen_parameter": null, "slope_cm-1_per_GPa": null, "kinetic_energy_and_motion": "Ge 70%, Se 27%"}, {"frequency_cm-1": 49, "symmetry": "B2", "allowed_in": "Raman and infrared", "gruneisen_parameter": null, "slope_cm-1_per_GPa": null, "kinetic_energy_and_motion": "Te 47%, Ge 32%, Se 21%"}, {"frequency_cm-1": 61, "symmetry": "B1", "allowed_in": "Raman and infrared", "gruneisen_parameter": null, "slope_cm-1_per_GPa": null, "kinetic_energy_and_motion": "Ge 44%, Te 42%"}, {"frequency_cm-1": 62, "symmetry": "A1", "allowed_in": "Raman and infrared", "gruneisen_parameter": null, "slope_cm-1_per_GPa": null, "kinetic_energy_and_motion": "Te 78%, Ge 20%"}, {"frequency_cm-1": 68, "symmetry": "A1", "allowed_in": "Raman and infrared", "gruneisen_parameter": null, "slope_cm-1_per_GPa": null, "kinetic_energy_and_motion": "Ge 61%, Se 31%"}, {"frequency_cm-1": 77, "symmetry": "B2", "allowed_in": "Raman and infrared", "gruneisen_parameter": null, "slope_cm-1_per_GPa": null, "kinetic_energy_and_motion": "Te 75%, Ge 24%"}, {"frequency_cm-1": 82, "symmetry": "A1", "allowed_in": "Raman and infrared", "gruneisen_parameter": null, "slope_cm-1_per_GPa": null, "kinetic_energy_and_motion": "Ge 40%, Te 36%, Se 24%"}, {"frequency_cm-1": 86, "symmetry": "B2", "allowed_in": "Raman and infrared", "gruneisen_parameter": null, "slope_cm-1_per_GPa": null, "kinetic_energy_and_motion": "Te 42%, Ge 37%, Se 22%"}, {"frequency_cm-1": 87, "symmetry": "A2", "allowed_in": "Raman", "gruneisen_parameter": null, "slope_cm-1_per_GPa": null, "kinetic_energy_and_motion": "Te 93%"}, {"frequency_cm-1": 88, "symmetry": "A1", "allowed_in": "Raman and infrared", "gruneisen_parameter": null, "slope_cm-1_per_GPa": null, "kinetic_energy_and_motion": "Te 78%, Ge 19%"}, {"frequency_cm-1": 89, "symmetry": "B1", "allowed_in": "Raman and infrared", "gruneisen_parameter": null, "slope_cm-1_per_GPa": null, "kinetic_energy_and_motion": "Te 79%, Ge 19%"}, {"frequency_cm-1": 94, "symmetry": "B2", "allowed_in": "Raman and infrared", "gruneisen_parameter": null, "slope_cm-1_per_GPa": null, "kinetic_energy_and_motion": "Te 41%, Ge 37%, Se 22%"}, {"frequency_cm-1": 111, "symmetry": "A2", "allowed_in": "Raman", "gruneisen_parameter": null, "slope_cm-1_per_GPa": null, "kinetic_energy_and_motion": "Ge 48%, Se 29%, Te 23%"}, {"frequency_cm-1": 116, "symmetry": "B1", "allowed_in": "Raman and infrared", "gruneisen_parameter": null, "slope_cm-1_per_GPa": null, "kinetic_energy_and_motion": "Ge 50%, Se 41%"}, {"frequency_cm-1": 119, "symmetry": "A1", "allowed_in": "Raman and infrared", "gruneisen_parameter": null, "slope_cm-1_per_GPa": null, "kinetic_energy_and_motion": "Ge 69%, Te 30%"}, {"frequency_cm-1": 121, "symmetry": "B2", "allowed_in": "Raman and infrared", "gruneisen_parameter": null, "slope_cm-1_per_GPa": null, "kinetic_energy_and_motion": "Ge 65%, Te 34%"}, {"frequency_cm-1": 124, "symmetry": "B1", "allowed_in": "Raman and infrared", "gruneisen_parameter": null, "slope_cm-1_per_GPa": null, "kinetic_energy_and_motion": "Ge 56%, Se 28%, Te 16%; stretches Ge–Se"}, {"frequency_cm-1": 132, "symmetry": "A1", "allowed_in": "Raman and infrared", "gruneisen_parameter": null, "slope_cm-1_per_GPa": null, "kinetic_energy_and_motion": "Ge 57%, Te 32%"}, {"frequency_cm-1": 136, "symmetry": "B2", "allowed_in": "Raman and infrared", "gruneisen_parameter": null, "slope_cm-1_per_GPa": null, "kinetic_energy_and_motion": "Ge 63%, Te 30%"}, {"frequency_cm-1": 138, "symmetry": "A2", "allowed_in": "Raman", "gruneisen_parameter": null, "slope_cm-1_per_GPa": null, "kinetic_energy_and_motion": "Ge 49%, Se 42%; stretches Ge–Se"}, {"frequency_cm-1": 171, "symmetry": "B2", "allowed_in": "Raman and infrared", "gruneisen_parameter": null, "slope_cm-1_per_GPa": null, "kinetic_energy_and_motion": "Se 56%, Ge 41%; stretches Ge–Se"}, {"frequency_cm-1": 172, "symmetry": "A1", "allowed_in": "Raman and infrared", "gruneisen_parameter": null, "slope_cm-1_per_GPa": null, "kinetic_energy_and_motion": "Se 56%, Ge 40%; stretches Ge–Se"}, {"frequency_cm-1": 190, "symmetry": "A1", "allowed_in": "Raman and infrared", "gruneisen_parameter": null, "slope_cm-1_per_GPa": null, "kinetic_energy_and_motion": "Ge 50%, Se 49%; stretches Ge–Se"}, {"frequency_cm-1": 193, "symmetry": "B2", "allowed_in": "Raman and infrared", "gruneisen_parameter": null, "slope_cm-1_per_GPa": null, "kinetic_energy_and_motion": "Ge 53%, Se 45%; stretches Ge–Se"}], "bulk_modulus_GPa": 42, "percent_change_of_axes_for_1_percent_of_volume": {"a": 0.27, "b": 0.37, "c": 0.36}}, "ground_state": {"method": "r²SCAN+rVV10", "program": "dft", "energy_above_hull_meV_per_atom": 79, "magnetic_order": "none"}, "notes_on_the_results": {"notes": ["If it's really a metal, free electrons largely hide the infrared lines.", "An imaginary frequency means that in r²SCAN+rVV10 the crystal would distort along that vibration. Moving the atoms along the vibration at 34i cm⁻¹ would lower the space group to Cm.", "No shift counts as a value, since the structure is unstable as calculated.", "Its harmonic spectrum, by frozen waves, has a mode of 34i cm⁻¹ at the zone-boundary point q = (1, 0, 0) ≡ (0, 1, 0), so the crystal may distort at 0 K, and all of this is for the undistorted structure."]}, "run_times": {"this_property": ["r²SCAN+rVV10 relaxation in a fixed cell, 8 runs (10 atoms, 400 k-points): from 22 s to 73 s (both of those: 5 steps) on 16 vCPUs, summing to 7.8 min.", "r²SCAN+rVV10 finite-difference Γ-point phonons with their ground state, 3 runs (10 atoms, 400 k-points): 14 to 21 min each on 16 vCPUs (Intel Xeon), summing to 53 min.", "Together these used 16 vCPU-hours."]}}